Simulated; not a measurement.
{"formula": "(H3O)LiSO4", "space_group": "Pna2_1", "property": "infrared spectrum", "method": {"name": "r²SCAN, from the harmonic vibrations at Γ and the Born charges", "program": "dft", "known_error": "In our tests of r²SCAN on 200 measured infrared and Raman lines of 41 crystals, half of the frequencies were within 1.6% and nine in ten within 7%, soft ones worst, but no intensity was compared with a measurement."}, "notes": ["By symmetry, the optical modes are 30A2, seen in Raman spectra alone; and 29A1 + 29B1 + 29B2, seen in both Raman and infrared spectra.", "Only a few kinds of bond are examined in naming a mode's motion, so it may also stretch others.", "The lines are at their harmonic, transverse frequencies. Stability away from Γ wasn't calculated. Intensities are areas, averaged over directions and for a mole of the formula as it's written. A relative one has the largest as 100, and is null where symmetry forbids the line. Brackets give the direction of the field that is absorbed. Only the main shares of the kinetic energy are given.", "The remaining notes are on the crystal's structure and ground state.", "The gap in r²SCAN is typically 20 to 30% too narrow, by our tests."], "caution": "Some of these results are doubtful; see the notes after them.", "values": {"infrared_active_lines": 87, "strongest_line_cm-1": 2552, "its_intensity_km_per_mol": 3086, "total_intensity_km_per_mol": 14400, "highest_polar_longitudinal_frequency_cm-1": 3019, "lines": [{"frequency_cm-1": 25, "symmetry": "A2", "relative_intensity": null, "raman_active": true, "kinetic_energy": "O 80%"}, {"frequency_cm-1": 75, "symmetry": "B2 (∥ b)", "relative_intensity": 0, "raman_active": true, "kinetic_energy": "O 68%, S 26%", "motion": "shifts SO₄ groups"}, {"frequency_cm-1": 76, "symmetry": "A1 (∥ c)", "relative_intensity": 0, "raman_active": true, "kinetic_energy": "O 75%, S 21%", "motion": "shifts SO₄ groups"}, {"frequency_cm-1": 86, "symmetry": "A1 (∥ c)", "relative_intensity": 0, "raman_active": true, "kinetic_energy": "O 79%, S 17%"}, {"frequency_cm-1": 87, "symmetry": "A2", "relative_intensity": null, "raman_active": true, "kinetic_energy": "O 82%"}, {"frequency_cm-1": 97, "symmetry": "B2 (∥ b)", "relative_intensity": 0, "raman_active": true, "kinetic_energy": "O 79%"}, {"frequency_cm-1": 98, "symmetry": "B1 (∥ a)", "relative_intensity": 0, "raman_active": true, "kinetic_energy": "O 80%"}, {"frequency_cm-1": 103, "symmetry": "B1 (∥ a)", "relative_intensity": 0, "raman_active": true, "kinetic_energy": "O 96%", "motion": "turns SO₄ groups"}, {"frequency_cm-1": 113, "symmetry": "B2 (∥ b)", "relative_intensity": 0, "raman_active": true, "kinetic_energy": "O 80%"}, {"frequency_cm-1": 120, "symmetry": "A2", "relative_intensity": null, "raman_active": true, "kinetic_energy": "O 78%, S 18%"}, {"frequency_cm-1": 129, "symmetry": "A2", "relative_intensity": null, "raman_active": true, "kinetic_energy": "O 87%"}, {"frequency_cm-1": 132, "symmetry": "A1 (∥ c)", "relative_intensity": 0, "raman_active": true, "kinetic_energy": "O 83%", "motion": "turns SO₄ groups"}, {"frequency_cm-1": 133, "symmetry": "A1 (∥ c)", "relative_intensity": 0, "raman_active": true, "kinetic_energy": "O 91%", "motion": "shifts H₃O groups"}, {"frequency_cm-1": 136, "symmetry": "B2 (∥ b)", "relative_intensity": 0, "raman_active": true, "kinetic_energy": "O 90%"}, {"frequency_cm-1": 137, "symmetry": "B1 (∥ a)", "relative_intensity": 0, "raman_active": true, "kinetic_energy": "O 75%, S 19%"}, {"frequency_cm-1": 142, "symmetry": "A2", "relative_intensity": null, "raman_active": true, "kinetic_energy": "O 75%, S 22%", "motion": "shifts SO₄ groups"}, {"frequency_cm-1": 157, "symmetry": "B1 (∥ a)", "relative_intensity": 0, "raman_active": true, "kinetic_energy": "O 86%"}, {"frequency_cm-1": 158, "symmetry": "A1 (∥ c)", "relative_intensity": 0, "raman_active": true, "kinetic_energy": "O 88%", "motion": "turns SO₄ groups"}, {"frequency_cm-1": 164, "symmetry": "A2", "relative_intensity": null, "raman_active": true, "kinetic_energy": "O 92%", "motion": "turns SO₄ groups"}, {"frequency_cm-1": 169, "symmetry": "B2 (∥ b)", "relative_intensity": 0, "raman_active": true, "kinetic_energy": "O 94%", "motion": "turns SO₄ groups"}, {"frequency_cm-1": 185, "symmetry": "B1 (∥ a)", "relative_intensity": 0, "raman_active": true, "kinetic_energy": "O 83%"}, {"frequency_cm-1": 192, "symmetry": "A1 (∥ c)", "relative_intensity": 0, "raman_active": true, "kinetic_energy": "O 83%", "motion": "shifts H₃O groups"}, {"frequency_cm-1": 198, "symmetry": "B2 (∥ b)", "relative_intensity": 3, "raman_active": true, "kinetic_energy": "O 86%"}, {"frequency_cm-1": 199, "symmetry": "B1 (∥ a)", "relative_intensity": 2, "raman_active": true, "kinetic_energy": "O 77%", "motion": "shifts H₃O groups"}, {"frequency_cm-1": 202, "symmetry": "A2", "relative_intensity": null, "raman_active": true, "kinetic_energy": "O 76%, S 18%", "motion": "shifts SO₄ groups"}, {"frequency_cm-1": 237, "symmetry": "A1 (∥ c)", "relative_intensity": 2, "raman_active": true, "kinetic_energy": "O 88%", "motion": "shifts H₃O groups"}, {"frequency_cm-1": 248, "symmetry": "A2", "relative_intensity": null, "raman_active": true, "kinetic_energy": "O 86%", "motion": "shifts H₃O groups"}, {"frequency_cm-1": 255, "symmetry": "B2 (∥ b)", "relative_intensity": 3, "raman_active": true, "kinetic_energy": "O 83%"}, {"frequency_cm-1": 257, "symmetry": "B1 (∥ a)", "relative_intensity": 0, "raman_active": true, "kinetic_energy": "O 85%"}, {"frequency_cm-1": 286, "symmetry": "A1 (∥ c)", "relative_intensity": 0, "raman_active": true, "kinetic_energy": "O 69%, Li 23%"}, {"frequency_cm-1": 294, "symmetry": "A2", "relative_intensity": null, "raman_active": true, "kinetic_energy": "O 54%, Li 33%"}, {"frequency_cm-1": 296, "symmetry": "B1 (∥ a)", "relative_intensity": 5, "raman_active": true, "kinetic_energy": "O 84%", "motion": "shifts H₃O groups"}, {"frequency_cm-1": 305, "symmetry": "B2 (∥ b)", "relative_intensity": 0, "raman_active": true, "kinetic_energy": "O 70%, Li 18%"}, {"frequency_cm-1": 308, "symmetry": "A1 (∥ c)", "relative_intensity": 0, "raman_active": true, "kinetic_energy": "Li 66%, O 30%"}, {"frequency_cm-1": 317, "symmetry": "A2", "relative_intensity": null, "raman_active": true, "kinetic_energy": "Li 56%, O 38%"}, {"frequency_cm-1": 330, "symmetry": "B1 (∥ a)", "relative_intensity": 3, "raman_active": true, "kinetic_energy": "Li 86%"}, {"frequency_cm-1": 336, "symmetry": "B2 (∥ b)", "relative_intensity": 6, "raman_active": true, "kinetic_energy": "Li 63%, O 32%"}, {"frequency_cm-1": 385, "symmetry": "B1 (∥ a)", "relative_intensity": 2, "raman_active": true, "kinetic_energy": "Li 69%, O 29%"}, {"frequency_cm-1": 387, "symmetry": "A2", "relative_intensity": null, "raman_active": true, "kinetic_energy": "Li 77%, O 22%"}, {"frequency_cm-1": 397, "symmetry": "A1 (∥ c)", "relative_intensity": 6, "raman_active": true, "kinetic_energy": "Li 77%, O 22%"}, {"frequency_cm-1": 398, "symmetry": "B2 (∥ b)", "relative_intensity": 0, "raman_active": true, "kinetic_energy": "Li 81%, O 18%"}, {"frequency_cm-1": 415, "symmetry": "A1 (∥ c)", "relative_intensity": 2, "raman_active": true, "kinetic_energy": "Li 65%, O 32%"}, {"frequency_cm-1": 423, "symmetry": "B1 (∥ a)", "relative_intensity": 2, "raman_active": true, "kinetic_energy": "Li 75%, O 21%"}, {"frequency_cm-1": 431, "symmetry": "A2", "relative_intensity": null, "raman_active": true, "kinetic_energy": "O 76%, Li 22%", "motion": "bends SO₄ groups"}, {"frequency_cm-1": 442, "symmetry": "A1 (∥ c)", "relative_intensity": 0, "raman_active": true, "kinetic_energy": "O 95%", "motion": "bends SO₄ groups"}, {"frequency_cm-1": 447, "symmetry": "B2 (∥ b)", "relative_intensity": 4, "raman_active": true, "kinetic_energy": "Li 56%, O 43%"}, {"frequency_cm-1": 456, "symmetry": "B1 (∥ a)", "relative_intensity": 2, "raman_active": true, "kinetic_energy": "O 95%", "motion": "bends SO₄ groups"}, {"frequency_cm-1": 465, "symmetry": "B2 (∥ b)", "relative_intensity": 1, "raman_active": true, "kinetic_energy": "O 70%, Li 28%", "motion": "bends SO₄ groups"}, {"frequency_cm-1": 471, "symmetry": "A2", "relative_intensity": null, "raman_active": true, "kinetic_energy": "Li 55%, O 41%"}, {"frequency_cm-1": 487, "symmetry": "A2", "relative_intensity": null, "raman_active": true, "kinetic_energy": "O 78%, Li 20%", "motion": "bends SO₄ groups"}, {"frequency_cm-1": 496, "symmetry": "B1 (∥ a)", "relative_intensity": 0, "raman_active": true, "kinetic_energy": "O 73%, Li 24%", "motion": "bends SO₄ groups"}, {"frequency_cm-1": 497, "symmetry": "A1 (∥ c)", "relative_intensity": 0, "raman_active": true, "kinetic_energy": "O 68%, Li 30%", "motion": "bends SO₄ groups"}, {"frequency_cm-1": 498, "symmetry": "B2 (∥ b)", "relative_intensity": 2, "raman_active": true, "kinetic_energy": "O 84%", "motion": "bends SO₄ groups"}, {"frequency_cm-1": 600, "symmetry": "B1 (∥ a)", "relative_intensity": 2, "raman_active": true, "kinetic_energy": "O 75%, S 22%", "motion": "bends SO₄ groups"}, {"frequency_cm-1": 604, "symmetry": "B2 (∥ b)", "relative_intensity": 0, "raman_active": true, "kinetic_energy": "O 74%, S 22%", "motion": "bends SO₄ groups"}, {"frequency_cm-1": 605, "symmetry": "A1 (∥ c)", "relative_intensity": 0, "raman_active": true, "kinetic_energy": "O 76%, S 21%", "motion": "bends SO₄ groups"}, {"frequency_cm-1": 606, "symmetry": "A2", "relative_intensity": null, "raman_active": true, "kinetic_energy": "O 74%, S 20%", "motion": "bends SO₄ groups"}, {"frequency_cm-1": 615, "symmetry": "B2 (∥ b)", "relative_intensity": 3, "raman_active": true, "kinetic_energy": "O 72%, S 21%", "motion": "bends SO₄ groups"}, {"frequency_cm-1": 625, "symmetry": "A1 (∥ c)", "relative_intensity": 0, "raman_active": true, "kinetic_energy": "O 63%, S 19%", "motion": "bends SO₄ groups"}, {"frequency_cm-1": 631, "symmetry": "A2", "relative_intensity": null, "raman_active": true, "kinetic_energy": "O 75%, S 20%", "motion": "bends SO₄ groups"}, {"frequency_cm-1": 631, "symmetry": "B1 (∥ a)", "relative_intensity": 2, "raman_active": true, "kinetic_energy": "O 72%, S 18%", "motion": "bends SO₄ groups"}, {"frequency_cm-1": 638, "symmetry": "A1 (∥ c)", "relative_intensity": 1, "raman_active": true, "kinetic_energy": "O 73%, S 20%", "motion": "bends SO₄ groups"}, {"frequency_cm-1": 638, "symmetry": "B2 (∥ b)", "relative_intensity": 0, "raman_active": true, "kinetic_energy": "O 71%, S 20%", "motion": "bends SO₄ groups"}, {"frequency_cm-1": 648, "symmetry": "A2", "relative_intensity": null, "raman_active": true, "kinetic_energy": "O 71%", "motion": "bends SO₄ groups"}, {"frequency_cm-1": 650, "symmetry": "B1 (∥ a)", "relative_intensity": 0, "raman_active": true, "kinetic_energy": "O 67%, S 17%", "motion": "bends SO₄ groups"}, {"frequency_cm-1": 715, "symmetry": "A1 (∥ c)", "relative_intensity": 1, "raman_active": true, "kinetic_energy": "H 88%", "motion": "turns H₃O groups"}, {"frequency_cm-1": 717, "symmetry": "B1 (∥ a)", "relative_intensity": 0, "raman_active": true, "kinetic_energy": "H 92%", "motion": "turns H₃O groups"}, {"frequency_cm-1": 725, "symmetry": "A2", "relative_intensity": null, "raman_active": true, "kinetic_energy": "H 93%", "motion": "turns H₃O groups"}, {"frequency_cm-1": 730, "symmetry": "B2 (∥ b)", "relative_intensity": 0, "raman_active": true, "kinetic_energy": "H 92%", "motion": "turns H₃O groups"}, {"frequency_cm-1": 803, "symmetry": "A1 (∥ c)", "relative_intensity": 4, "raman_active": true, "kinetic_energy": "H 95%", "motion": "turns H₃O groups"}, {"frequency_cm-1": 804, "symmetry": "B2 (∥ b)", "relative_intensity": 3, "raman_active": true, "kinetic_energy": "H 94%", "motion": "turns H₃O groups"}, {"frequency_cm-1": 806, "symmetry": "A2", "relative_intensity": null, "raman_active": true, "kinetic_energy": "H 95%", "motion": "turns H₃O groups"}, {"frequency_cm-1": 810, "symmetry": "B1 (∥ a)", "relative_intensity": 0, "raman_active": true, "kinetic_energy": "H 88%", "motion": "turns H₃O groups"}, {"frequency_cm-1": 873, "symmetry": "B1 (∥ a)", "relative_intensity": 6, "raman_active": true, "kinetic_energy": "H 94%", "motion": "turns H₃O groups"}, {"frequency_cm-1": 877, "symmetry": "A1 (∥ c)", "relative_intensity": 0, "raman_active": true, "kinetic_energy": "H 93%", "motion": "turns H₃O groups"}, {"frequency_cm-1": 884, "symmetry": "A2", "relative_intensity": null, "raman_active": true, "kinetic_energy": "H 92%", "motion": "turns H₃O groups"}, {"frequency_cm-1": 892, "symmetry": "B2 (∥ b)", "relative_intensity": 0, "raman_active": true, "kinetic_energy": "H 90%", "motion": "turns H₃O groups"}, {"frequency_cm-1": 982, "symmetry": "B2 (∥ b)", "relative_intensity": 3, "raman_active": true, "kinetic_energy": "O 88%", "motion": "stretches S–O"}, {"frequency_cm-1": 983, "symmetry": "A1 (∥ c)", "relative_intensity": 1, "raman_active": true, "kinetic_energy": "O 87%", "motion": "stretches S–O"}, {"frequency_cm-1": 984, "symmetry": "B1 (∥ a)", "relative_intensity": 5, "raman_active": true, "kinetic_energy": "O 89%", "motion": "stretches S–O"}, {"frequency_cm-1": 992, "symmetry": "A2", "relative_intensity": null, "raman_active": true, "kinetic_energy": "O 90%", "motion": "stretches S–O"}, {"frequency_cm-1": 1018, "symmetry": "A1 (∥ c)", "relative_intensity": 16, "raman_active": true, "kinetic_energy": "O 62%, S 34%", "motion": "stretches S–O antisymmetrically"}, {"frequency_cm-1": 1031, "symmetry": "A2", "relative_intensity": null, "raman_active": true, "kinetic_energy": "O 54%, S 36%", "motion": "stretches S–O antisymmetrically"}, {"frequency_cm-1": 1046, "symmetry": "B1 (∥ a)", "relative_intensity": 13, "raman_active": true, "kinetic_energy": "O 54%, S 33%", "motion": "stretches S–O antisymmetrically"}, {"frequency_cm-1": 1047, "symmetry": "B2 (∥ b)", "relative_intensity": 9, "raman_active": true, "kinetic_energy": "O 60%, S 38%", "motion": "stretches S–O antisymmetrically"}, {"frequency_cm-1": 1080, "symmetry": "A1 (∥ c)", "relative_intensity": 0, "raman_active": true, "kinetic_energy": "O 42%, H 30%, S 28%", "motion": "stretches S–O antisymmetrically"}, {"frequency_cm-1": 1093, "symmetry": "B2 (∥ b)", "relative_intensity": 0, "raman_active": true, "kinetic_energy": "O 57%, S 36%", "motion": "stretches S–O antisymmetrically"}, {"frequency_cm-1": 1095, "symmetry": "B1 (∥ a)", "relative_intensity": 12, "raman_active": true, "kinetic_energy": "O 47%, S 30%, H 23%", "motion": "stretches S–O antisymmetrically"}, {"frequency_cm-1": 1109, "symmetry": "A2", "relative_intensity": null, "raman_active": true, "kinetic_energy": "H 69%, O 21%", "motion": "bends H₃O groups"}, {"frequency_cm-1": 1111, "symmetry": "B2 (∥ b)", "relative_intensity": 2, "raman_active": true, "kinetic_energy": "H 87%", "motion": "bends H₃O groups"}, {"frequency_cm-1": 1113, "symmetry": "A1 (∥ c)", "relative_intensity": 12, "raman_active": true, "kinetic_energy": "H 61%, O 22%, S 16%"}, {"frequency_cm-1": 1130, "symmetry": "B1 (∥ a)", "relative_intensity": 2, "raman_active": true, "kinetic_energy": "H 56%, O 25%, S 19%"}, {"frequency_cm-1": 1140, "symmetry": "A2", "relative_intensity": null, "raman_active": true, "kinetic_energy": "O 47%, S 40%", "motion": "stretches S–O antisymmetrically"}, {"frequency_cm-1": 1200, "symmetry": "B2 (∥ b)", "relative_intensity": 19, "raman_active": true, "kinetic_energy": "O 57%, S 43%", "motion": "stretches S–O antisymmetrically"}, {"frequency_cm-1": 1200, "symmetry": "A1 (∥ c)", "relative_intensity": 4, "raman_active": true, "kinetic_energy": "O 56%, S 43%", "motion": "stretches S–O antisymmetrically"}, {"frequency_cm-1": 1230, "symmetry": "A2", "relative_intensity": null, "raman_active": true, "kinetic_energy": "O 55%, S 42%", "motion": "stretches S–O antisymmetrically"}, {"frequency_cm-1": 1232, "symmetry": "B1 (∥ a)", "relative_intensity": 0, "raman_active": true, "kinetic_energy": "O 55%, S 43%", "motion": "stretches S–O antisymmetrically"}, {"frequency_cm-1": 1627, "symmetry": "B2 (∥ b)", "relative_intensity": 0, "raman_active": true, "kinetic_energy": "H 97%", "motion": "bends H₃O groups"}, {"frequency_cm-1": 1629, "symmetry": "A2", "relative_intensity": null, "raman_active": true, "kinetic_energy": "H 97%", "motion": "bends H₃O groups"}, {"frequency_cm-1": 1642, "symmetry": "A1 (∥ c)", "relative_intensity": 0, "raman_active": true, "kinetic_energy": "H 96%", "motion": "bends H₃O groups"}, {"frequency_cm-1": 1659, "symmetry": "B1 (∥ a)", "relative_intensity": 0, "raman_active": true, "kinetic_energy": "H 96%", "motion": "bends H₃O groups"}, {"frequency_cm-1": 1671, "symmetry": "B2 (∥ b)", "relative_intensity": 2, "raman_active": true, "kinetic_energy": "H 96%", "motion": "bends H₃O groups"}, {"frequency_cm-1": 1673, "symmetry": "A2", "relative_intensity": null, "raman_active": true, "kinetic_energy": "H 96%", "motion": "bends H₃O groups"}, {"frequency_cm-1": 1682, "symmetry": "A1 (∥ c)", "relative_intensity": 0, "raman_active": true, "kinetic_energy": "H 95%", "motion": "bends H₃O groups"}, {"frequency_cm-1": 1684, "symmetry": "B1 (∥ a)", "relative_intensity": 0, "raman_active": true, "kinetic_energy": "H 95%", "motion": "bends H₃O groups"}, {"frequency_cm-1": 2528, "symmetry": "A1 (∥ c)", "relative_intensity": 0, "raman_active": true, "kinetic_energy": "H 89%", "motion": "stretches O–H antisymmetrically"}, {"frequency_cm-1": 2552, "symmetry": "B1 (∥ a)", "relative_intensity": 100, "raman_active": true, "kinetic_energy": "H 89%", "motion": "stretches O–H antisymmetrically"}, {"frequency_cm-1": 2583, "symmetry": "A2", "relative_intensity": null, "raman_active": true, "kinetic_energy": "H 89%", "motion": "stretches O–H antisymmetrically"}, {"frequency_cm-1": 2628, "symmetry": "B2 (∥ b)", "relative_intensity": 51, "raman_active": true, "kinetic_energy": "H 90%", "motion": "stretches O–H antisymmetrically"}, {"frequency_cm-1": 2858, "symmetry": "A1 (∥ c)", "relative_intensity": 24, "raman_active": true, "kinetic_energy": "H 89%", "motion": "stretches O–H antisymmetrically"}, {"frequency_cm-1": 2862, "symmetry": "B2 (∥ b)", "relative_intensity": 74, "raman_active": true, "kinetic_energy": "H 89%", "motion": "stretches O–H antisymmetrically"}, {"frequency_cm-1": 2891, "symmetry": "B1 (∥ a)", "relative_intensity": 25, "raman_active": true, "kinetic_energy": "H 90%", "motion": "stretches O–H antisymmetrically"}, {"frequency_cm-1": 2951, "symmetry": "A2", "relative_intensity": null, "raman_active": true, "kinetic_energy": "H 90%", "motion": "stretches O–H antisymmetrically"}, {"frequency_cm-1": 2984, "symmetry": "A2", "relative_intensity": null, "raman_active": true, "kinetic_energy": "H 98%", "motion": "stretches O–H symmetrically"}, {"frequency_cm-1": 2989, "symmetry": "B1 (∥ a)", "relative_intensity": 11, "raman_active": true, "kinetic_energy": "H 98%", "motion": "stretches O–H symmetrically"}, {"frequency_cm-1": 2989, "symmetry": "A1 (∥ c)", "relative_intensity": 7, "raman_active": true, "kinetic_energy": "H 97%", "motion": "stretches O–H"}, {"frequency_cm-1": 3008, "symmetry": "B2 (∥ b)", "relative_intensity": 2, "raman_active": true, "kinetic_energy": "H 97%", "motion": "stretches O–H"}]}, "structure": {"cell": {"a": 8.425, "b": 8.345, "c": 5.622}, "sites": [["Li", "4a", 0.1989, 0.0825, 0], ["H", "4a", 0.01, 0.1793, 0.4846], ["H", "4a", 0.0926, 0.6471, 0.923], ["H", "4a", 0.1003, 0.3388, 0.3594], ["S", "4a", 0.1891, 0.9361, 0.5024], ["O", "4a", 0.0133, 0.2995, 0.4678], ["O", "4a", 0.0221, 0.9887, 0.5301], ["O", "4a", 0.1984, 0.7753, 0.4032], ["O", "4a", 0.2319, 0.554, 0.8396], ["O", "4a", 0.2322, 0.4427, 0.2392]], "relaxed_in": "r²SCAN", "starting_structure": "a calculated one from the Materials Cloud three-dimensional crystals database, as copied in the data set Massive Atomic Diversity"}, "ground_state": {"method": "r²SCAN", "program": "dft", "energy_above_hull_meV_per_atom": 10, "magnetic_order": "none"}, "notes_on_the_results": {"notes": ["The Born charges, as means over directions and each element's atoms, are 1.10 for Li, 0.82 for H, 3.43 for S and −1.40 for O. A line's dipole needn't follow from the mean Born charges, since their principal values run from 0.23 to 2.05 for H and from −2.50 to −0.54 for O.", "The lowest vibration at Γ, at 25 cm⁻¹, is too near zero to tell whether the crystal would distort.", "A proton lies in a short hydrogen bond, which harmonic vibrations describe poorly."]}, "run_times": {"this_property": ["r²SCAN DFPT Γ-point phonons, permittivity and Born charges with their ground state (40 atoms, 24 k-points, further k-points of its own for the field's response): 3.0 min on 4 vCPUs (AMD EPYC 9R45)."]}}